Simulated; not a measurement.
{"formula": "KNaWBr6", "space_group": "P-31c", "property": "electric field gradients and quadrupole couplings", "method": {"name": "r²SCAN+U+rVV10 (U = 3 eV on W)", "program": "dft", "known_error": "In our tests on 74 crystals, none a known magnet or with a U, 83 quadrupole couplings lay typically 10% from the measured ones, but small ones can be far off, and in four salts with nearly degenerate d orbitals Fe's Mössbauer splittings were mostly 1.6 to 3 times too large."}, "notes": ["The gradients are for atoms at rest. Vzz is the tensor's principal value of largest size. A coupling is the size of eQVzz/h, for the isotope's tabulated quadrupole moment Q (Stone, IAEA, INDC(NDS)-0833, 2021).", "Spin–orbit coupling is left out, which can move the gradients at and beside W. In our tests it moved some heavy elements' by next to nothing, and Bi's in Bi₂Se₃ by over half.", "We haven't compared a gradient at W with measurement, so the known error doesn't cover it.", "The gradients are those of the magnetic state, whose order, uneven filling of the orbitals or slight distortion can give a site a gradient or an asymmetry that the structure's symmetry forbids. Where it makes a site's atoms differ, the largest is given. An NQR line leaves out the hyperfine field of that order, which would split it.", "The remaining notes are on the crystal's structure and ground state.", "The magnetic orders were compared without spin–orbit coupling, which is strong on W, and can change which is lowest.", "r²SCAN+U+rVV10 can choose the wrong magnetic order, or give one to a crystal that really has none."], "caution": "The crystal's structure or ground state is in some doubt; see the notes after the results.", "values": {"sites": {"K": {"Vzz_1e21_V_per_m2": -0.24, "asymmetry": 0.0, "isotope": "39K", "quadrupole_coupling_size_MHz": 0.355, "highest_NQR_line_MHz": 0.178}, "Na": {"Vzz_1e21_V_per_m2": 0.25, "asymmetry": 0.0, "isotope": "23Na", "quadrupole_coupling_size_MHz": 0.628, "highest_NQR_line_MHz": 0.314}, "W": {"Vzz_1e21_V_per_m2": 29.3, "asymmetry": 0.0}, "Br": {"Vzz_1e21_V_per_m2": 28.7, "asymmetry": 0.23, "Vzz_axis": "towards a neighbouring W", "isotope": "79Br", "quadrupole_coupling_size_MHz": 214, "highest_NQR_line_MHz": 108}}}, "structure": {"cell": {"a": 7.217, "c": 13.125}, "sites": [["K", "2b", 0, 0, 0], ["Na", "2c", "1/3", "2/3", 0.25], ["W", "2d", "2/3", "1/3", 0.25], ["Br", "12i", 0.0385, 0.3851, 0.6367]], "relaxed_in": "r²SCAN+U+rVV10 (U = 3 eV on W)", "starting_structure": "a calculated one from the Alexandria database"}, "ground_state": {"method": "r²SCAN+U+rVV10", "program": "dft", "energy_above_hull_meV_per_atom": 42, "magnetic_order": "ferromagnetic", "kind_of_order_is_decided_in_this_method": false}, "notes_on_the_results": {"notes": ["By Löwdin's projections, Br's p orbital along the axis of Vzz holds 1.65 electrons, and the two across it 1.91 each on average. These counts move charge from anions to cations, so they compare only between sites with like neighbours, and to about 0.03 electron. In our tests such counts followed large changes of a gradient, but not always those of about 10%.", "The remaining notes are on the crystal's structure and ground state.", "The magnetic order is undecided, since the lowest states are too close to rank with confidence. The spins lie 7.2 Å or more apart and hardly couple, so they would be paramagnetic at all but the lowest temperatures.", "The gap depends on the order: in r²SCAN+U+rVV10 and on the same k-points, another state, with opposed spins and no net moment, has a gap that is 0.23 eV wider.", "The electrons with a U may settle in several states, and this is the lowest that a search found in this cell.", "The gap in r²SCAN+U+rVV10 may be too narrow, but a U on Mo or W can also open a gap in a crystal that is really a metal."]}, "run_times": {"this_property": ["r²SCAN+U+rVV10 single point with electric field gradients (18 atoms, 108 k-points, spin-polarised): 62 s on 16 vCPUs (Intel Xeon).", "r²SCAN+U+rVV10 single point (18 atoms, 108 k-points, spin-polarised): 23 s on 16 vCPUs (AMD EPYC).", "Together these used 23 vCPU-minutes."]}}